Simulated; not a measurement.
{"formula": "Ca2BrCl3", "space_group": "R-3m", "property": "orbital make-up of the electronic states", "method": {"name": "r²SCAN+rVV10, with Löwdin's projections of the states", "program": "our DFT code", "known_error": "In our tests on 61 crystals, our DFT code and VASP agreed within 0.05 eV on a centre and 1 point on a share nine times in ten, but another choice of orbitals often changes a share by 10 to 60% of itself, and typically moves a centre by 0.1 eV, or by 0.3 for an early metal's d and 0.7 for a metal's p."}, "notes": ["Our DFT code projects the states on free atoms' orbitals, made orthogonal by Löwdin's method, and our own script averages over energy, so counts and shares are approximate.", "A shell's centre is the mean energy of the middle 80% of its filled states, over all its element's atoms, and its marks are the means around their 10% and 90% points. Its count includes its share of the bonds, so a formally empty shell has one too.", "Energies are from the valence-band top, and states are counted down to −17 eV. A shell may have gaps between its marks, so its centre is a mean and needn't be a level. Weight in a distant band can pull a mark far out, and the centre too.", "The shares of the highest filled and the lowest empty state are means over any states that are degenerate with them. Those within 0.3 eV can differ, since a flatter band nearby can outweigh that state.", "The rest of the states lies in shells that aren't named, such as most elements' outer s, or in no orbital, as between the atoms. Most metals' empty p shells aren't projected on, so their neighbours' counts and shares take in part of that weight.", "The empty d shell of Ca is projected on for the shares, and not for the counts.", "The d shell of Ca is wide enough to take in part of the neighbours' states, so its weight in the filled states can be too high.", "These states are calculated without spin–orbit coupling, which would split Br 4p.", "The remaining notes are on the crystal's structure and ground state.", "The gap of a halide in r²SCAN+rVV10 is typically 25 to 35% too narrow, by our tests."], "values": {"filled_shells": {"Br 4p": {"electrons_per_atom": 5.7, "centre_eV": -0.91, "lower_mark_eV": -2.1, "upper_mark_eV": -0.4}, "Cl 3p": {"electrons_per_atom": 5.8, "centre_eV": -1.58, "lower_mark_eV": -2.3, "upper_mark_eV": -0.8}}, "shares_within_0.3_eV_of_the_valence_band_top_percent": {"Br 4p": 59, "Cl 3p": 38, "Ca 3d": 1, "the rest": 1}, "shares_within_0.3_eV_of_the_conduction_band_bottom_percent": {"Ca 3d": 84, "Cl 3p": 3, "Br 4p": 2, "the rest": 11}, "shares_of_the_highest_filled_state_percent": {"Br 4p": 57, "Cl 3p": 43, "the rest": 1}, "shares_of_the_lowest_empty_state_percent": {"Ca 3d": 84, "Br 4p": 2, "Cl 3p": 2, "the rest": 12}}, "structure": {"cell": {"a": 8.262, "c": 17.484}, "sites": [["Ca", "3a", 0, 0, 0], ["Ca", "9e", 0.5, 0, 0], ["Br", "6c", 0, 0, 0.2406], ["Cl", "18h", 0.1652, 0.8348, 0.5888]], "relaxed_in": "r²SCAN+rVV10", "starting_structure": "a calculated one from the Alexandria database"}, "ground_state": {"method": "r²SCAN+rVV10", "program": "our DFT code", "energy_above_hull_meV_per_atom": 24, "magnetic_order": "none"}, "run_times": {"this_property": ["Our DFT code, r²SCAN+rVV10 single point with density of states, 2 runs (12 atoms, 4×4×4 k-mesh, 9×9×9 k-mesh for the density of states): 27 to 40 s each on 16 vCPUs (Intel Xeon).", "Of these, the runs added for the analysis of the shells (methods run: r²SCAN+rVV10) used 7.2 vCPU-minutes.", "Of these, the runs added for the analysis of the band edges (methods run: r²SCAN+rVV10) used 11 vCPU-minutes.", "A calculation may also rest on runs that weren't added for it."]}}